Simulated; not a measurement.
{"formula": "CuFeS2", "space_group": "I-42d", "property": "sound speeds, the Debye temperature, and rough estimates of the thermal conductivity", "method": {"name": "Christoffel's equation for sound, starting from the crystal as relaxed in r²SCAN+D3", "program": "dft", "run_in": "r²SCAN+D3", "by_quantity": ["Debye temperature, longitudinal speed of sound, transverse speed of sound: r²SCAN+D3, from the elastic constants"], "in_general": "The elastic constants, from strained cells in the ground state's own method, give the speeds and the Debye temperature. Cahill's model gives the conductivity of a glass, and Slack's formula a rough one for the crystal, with no scattering calculated and the anharmonicity guessed from Poisson's ratio. In our test on 51 measured crystals, with r²SCAN's elastic constants, Slack's was typically off by a factor of 2.6, either way. The ground state's own program gives the stresses. Our own scripts fit the elastic constants to them, and apply the published formulas."}, "caution": "Some of these results are doubtful; see the notes after them.", "structure": {"cell": {"a": 5.232, "c": 10.329}, "sites": [["Cu", "4a", 0, 0, 0], ["Fe", "4b", 0, 0, 0.5], ["S", "8d", 0.2544, 0.25, 0.125]], "relaxed_in": "r²SCAN+D3", "starting_structure": "a measured one from the Crystallography Open Database"}, "values": {"longitudinal_sound_speed_of_a_polycrystal_in_km/s": 5.32, "shear_sound_speed_of_a_polycrystal_in_km/s": 2.47, "Debye_mean_of_the_sound_speeds_in_km/s": 2.76, "highest_sound_speed_in_any_direction_in_km/s": 5.54, "lowest_sound_speed_in_any_direction_in_km/s": 2.01, "acoustic_impedance_of_a_polycrystal_in_MRayl": 22.9, "Debye_temperature_from_the_elastic_constants_in_K": 316, "least_lattice_thermal_conductivity_at_300_K_by_Cahill's_model_in_W/(m_K)": 0.76, "lattice_thermal_conductivity_at_300_K_by_Slack's_formula_in_W/(m_K)": 1.9}, "notes_on_the_results": {"notes": ["Sound, from the elastic constants by the DFT code's r²SCAN+D3: in a polycrystal 5.32 km/s lengthwise and 2.47 in shear, from a bulk modulus of 86.9 GPa, a shear modulus of 26.2 GPa and a density of 4.31 g/cm³. Its acoustic impedance is 22.9 MRayl.", "The three waves' speeds in km/s are 5.11, 2.81 and 2.81 along a; 4.99, 2.81 and 2.81 along c. Over all directions they range from 2.01 to 5.54.", "Debye temperature: 316 K, from a mean speed of 2.76 km/s, which is over the single crystal's directions and weights the slowest waves most.", "Cahill's model gives 0.76 W/(m K) at 300 K for the conductivity that its lattice would have as a glass, which is roughly the least that it could have.", "Slack's formula gives 1.9 W/(m K) at 300 K, for 8 atoms in the primitive cell and a Grüneisen parameter of 2.24, which is only guessed from Poisson's ratio, 0.36. No scattering of phonons was calculated."], "on_the_method": {"caveats": ["D3's coefficients change steeply with this crystal's size, which may have given it a false cell, energy, modulus or magnetic order."]}}, "run_times": {"this_calculation": ["r²SCAN+D3 relaxation in a fixed cell for the elastic constants, 5 runs (8 atoms, 400 k-points, spin-polarised): from 43 s (1 step) to 2.7 min (6 steps) on 16 vCPUs, summing to 9.6 min."]}}